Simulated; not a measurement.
{"formula": "BaLaAgSe3", "space_group": "Cmcm", "property": "Bader charges", "method": {"name": "r²SCAN+rVV10, with Bader's analysis of the density", "program": "our DFT code", "known_error": "In our tests on over 100 crystals, our DFT code's and VASP's mean charges of an element differed by 0.01 e in the median, and by about 0.3 e at most, in perchlorates, where our DFT code's match a calculation with all the electrons."}, "notes": ["Sites are numbered by element in the order of the structure's list, and are given only where an element's atoms differ by 0.05 e or more.", "A Bader charge is not an oxidation state: in a salt it's usually smaller, and in an alloy it also counts how the atoms share the space.", "Our own script averages the atoms' charges, and gives any maximum of the density on a bond between two like atoms of a non-metal or metalloid to those atoms.", "The remaining notes are on the crystal's structure and ground state.", "r²SCAN+rVV10 puts Cu's and Ag's filled d levels too high, so such a compound's gap is typically 0.6 to 1.1 eV too narrow, and can close."], "values": {"mean_charges_e": {"Ag": 0.12, "Ba": 1.47, "La": 1.83, "Se": -1.14}, "charges_of_unlike_sites_e": {"Se1": -1.1, "Se2": -1.16}, "mean_basin_volumes_Å3": {"Ag": 21.1, "Ba": 27.5, "La": 21.5, "Se": 33.8}}, "structure": {"cell": {"a": 4.375, "b": 14.167, "c": 11.079}, "sites": [["Ag", "4c", 0, 0.4714, 0.25], ["Ba", "4c", 0, 0.7497, 0.25], ["La", "4a", 0, 0, 0], ["Se", "4c", 0, 0.0813, 0.25], ["Se", "8f", 0, 0.3591, 0.0605]], "relaxed_in": "r²SCAN+rVV10", "starting_structure": "a calculated one from the Alexandria database"}, "ground_state": {"method": "r²SCAN+rVV10", "program": "our DFT code", "energy_above_hull_meV_per_atom": 0, "magnetic_order": "none"}, "run_times": {"this_property": ["Our DFT code, r²SCAN+rVV10 single point with Bader charges (12 atoms, 108 k-points): 44 s on 4 vCPUs (AMD EPYC)."]}}